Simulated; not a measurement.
{"formula": "Fe4NiRh3", "space_group": "I4/mmm", "property": "magnetic moments under pressure", "method": {"name": "r²SCAN, from cells of slightly less and more volume with the shape and atoms relaxed, at 0 K", "program": "dft", "known_error": "In our tests of r²SCAN on three strongly magnetic metals, the net moment's fall with pressure was within 12% of the measured one in two of them, but three times too small in YFe₂, and in 29 crystals whose d ln m/d ln V was 1 or more, another meta-GGA found no magnetic order in half, and typically differed by a factor of two in the rest."}, "notes": ["The remaining notes are on the crystal's structure and ground state.", "r²SCAN puts the magnetic metals Cr, Fe and Co too low in energy beside many of their compounds, so one that has been made can seem unstable, most of all where that element is among its competing phases.", "r²SCAN can give a metal moments that are too large, or that the real one lacks, and can choose the wrong order."], "caution": "The crystal's structure or ground state is in some doubt; see the notes after the results.", "values": {"log_moment_slope_with_log_volume": 0.29, "hydrostatic_bulk_modulus_GPa": 205}, "structure": {"cell": {"a": 4.049, "c": 12.684}, "sites": [["Fe", "8g", 0, 0.5, 0.1234], ["Ni", "2a", 0, 0, 0], ["Rh", "2b", 0, 0, 0.5], ["Rh", "4e", 0, 0, 0.2508]], "relaxed_in": "r²SCAN", "starting_structure": "a calculated one from the Alexandria database"}, "ground_state": {"method": "r²SCAN", "program": "dft", "energy_above_hull_meV_per_atom": 63, "magnetic_order": "ferromagnetic"}, "notes_on_the_results": {"notes": ["With 2% less and more volume (steps of 0.02 in ln V), and the shape and atoms relaxed, in the same magnetic order, the pressure changes by +4.29 and −3.91 GPa, which is a bulk modulus of 205 GPa. Each 1% of volume changes a by 0.28% and c by 0.44%.", "The integral of the spin density's size, which is 2.26 μB per atom, changes by −0.58% when squeezed and by +0.56% when stretched, so d ln m/d ln V is 0.29. The net moment changes by −0.061 and +0.056 μB per formula unit.", "The remaining notes are on the crystal's structure and ground state.", "The crystal's relaxation moved far from the starting structure.", "The ground state leaves out spin–orbit coupling, which is strong on Rh, and can change or remove the moments, and with them the order and any gap."]}, "run_times": {"this_property": ["r²SCAN relaxation in a fixed cell, 7 runs (8 atoms, 864 k-points, spin-polarised): from 9 s (1 step) to 28 s (3 steps) on 16 vCPUs, summing to 2.1 min."]}}